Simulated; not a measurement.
{"property": "the formation energy and dipole of a step, from a vicinal face", "crystal": "NiAl, in the B2 structure", "terrace": "(110)", "step": "the step along [001]", "vicinal_face": "(430)", "PBEsol_sizes_ang": {"terraces' width": 14.17, "step's period": 2.86, "step's height": 2.02}, "series": ["The step along [001] on NiAl(110), by the terraces' width", "The step along [001] between (110) terraces, on the (430) faces of B2 crystals, by the crystal"], "method": "Plane-wave PAW DFT in VASP 6.6.1, in r²SCAN+rVV10, PBEsol, RPBE and LDA, with the datasets Al and Ni (made for PBE), a cutoff of 400 eV and 0.3 eV of first-order Methfessel–Paxton smearing, from which the energies are extrapolated to none. In rVV10, b is 11.95. PBEsol relaxed the atoms, keeping their symmetry, until no force passed 0.010 eV/Å, with rough real-space projectors and 18 k-points in the whole zone. Each method's energy is a single point on that structure, stretched to the method's own bulk lattice, on 96 k-points in PBEsol and as dense a mesh in the others. Each slab's energy includes a small correction for the truncation of its Ewald sum. The runs have no spin. There is no spin–orbit, zero-point or thermal term. No reconstruction was tried, though some real faces and edges have one.", "definitions": "A vicinal face is a regular staircase of terraces and steps, each one layer high. The step's energy is the face's energy less that of its terraces, for each period or length of step, so it includes the steps' interaction at this spacing. The terraces' part is read from a straight line through the energies of relaxed flat slabs of 4 to 13 layers, whose single points have 924 k-points, at as many Ni atoms for the area projected on the terrace. That fit, and the mean that gives the terrace's work function, weight the thicker slabs more. The edge can end at different rows of atoms, and 2 such endings are given, from the lowest in PBEsol up. No edge with partly filled rows or swapped atoms was tried. An edge with more or less Al has an energy that depends on the chemical potentials. It's given midway between the limits that the pure elements set at 0 K, and at each limit, though other compounds may narrow that range. The dipole is the fall in the work function from the flat terrace's, times the face's area for each period of step and the vacuum's permittivity, and is positive with its positive end outward. Each slab was cut from the bulk crystal with a centre of inversion, so that its two faces are alike, and no atom is held. Lengths are in Å, and atoms are listed from the outermost in. Neighbours are those within 2.98 Å as cut. An atom's move and the mean change in its distances to them are from the slab as cut. Its d centre is the mean energy of its filled d states, relative to the Fermi level.", "known_errors": "This method missed our check against 13 measured step energies, some of which are free energies at high temperature. r²SCAN+rVV10's median error was 17% (PBEsol 11%, LDA 14%, RPBE 41%), within our mark of 20%, but only 61% of clearly different pairs came in the right order, where we asked for 80%. Its eight values on Cu, Ag, Pt and Pb were all within 20%, and two on TiN(100) within 31%. On Nb(110) it was five times the measured value, whose surface probably held oxygen. Its dipoles were 28% under the measured one on Cu(111), and 76% under on Pt(111). In PBEsol tests, steps' energies on Cu(111), Cu(100), Ru(0001), Mo(110) and Ir(111) stayed within ±1.5% in slabs 16 to 24 Å thick. Al's were up to 17% higher at 18 Å than at 24 Å with a denser k-mesh and wider smearing, and their dipoles were up to 3.5 times as large, or of the other sign. From 24 to 36 Å, four of Al's then stayed within ±3%, though their dipoles still moved by 10 to 28%. One on Ir(110) varied by ±9% from 18 to 30 Å, one on Pb(100) by ±10% from 18 to 24 Å, and one on Pb(111) by ±13% from 18 to 36 Å. On wide terraces of Cu and Ag, a k-mesh 1.7 times as dense each way moved them by 1 to 3%. Relaxing in each method moved those on Cu, Ru, Mo and TiN(100) by at most 0.5%. None of 13 steps found a lower structure when shaken in a cell twice as long.", "endings": [{"ending": "the first, in which the atom with fewest neighbours is Al, with 8, and each period has 0.5 more Al atoms than the crystal and its terraces would have", "step_energy_meV_per_period": {"r²SCAN+rVV10": 296, "PBEsol": 289, "RPBE": 308, "LDA": 266}, "step_energy_meV_per_ang": {"r²SCAN+rVV10": 103.6, "PBEsol": 101.1, "RPBE": 105.5, "LDA": 93.8}, "agreement": "The methods agree on its sign, and their range is 14% of their mean.", "step_energy_at_the_Ni-rich_limit_meV_per_period": {"r²SCAN+rVV10": 640, "PBEsol": 629, "RPBE": 630, "LDA": 621}, "step_energy_at_the_Al-rich_limit_meV_per_period": {"r²SCAN+rVV10": -48, "PBEsol": -50, "RPBE": -14, "LDA": -89}, "changes_in_PBEsol's_energy_per_period_in_numerical_checks": {"a slab about 13 Å thick in place of 18": "-8 meV (3%)", "a k-mesh about 1.25 times as coarse each way": "+5 meV (2%)", "the two flat slabs of the nearest thicknesses in place of the line through all": "-2 meV (1%)"}, "trial_with_spin": "In r²SCAN+rVV10, on the relaxation's k-mesh and begun with 1 μB on each transition-metal atom, the thinner slab kept no moment over 0.05 μB.", "vicinal_face's_surface_energy_J_per_m2": {"r²SCAN+rVV10": 2.11, "PBEsol": 1.908, "RPBE": 1.541, "LDA": 1.976}, "vicinal_face's_work_function_eV": {"r²SCAN+rVV10": 4.65, "PBEsol": 4.58, "RPBE": 4.42, "LDA": 4.73}, "step_dipole_debye_per_period": {"r²SCAN+rVV10": 0.279, "PBEsol": 0.266, "RPBE": 0.241, "LDA": 0.273}, "change_in_PBEsol's_dipole_on_the_thinner_slab": "+0.018 debye (7%)", "in_PBEsol": {"missing_neighbours_per_period_beyond_the_terraces'": 2.0, "fall_in_the_step's_energy_by_relaxation_meV_per_period": 68, "slab": {"face": "(430)", "atoms": {"Al": 32, "Ni": 31}, "thickness_in_the_terrace's_layers": 8.9, "cell_ang": [[2.863, 0.0, 0.0], [0.0, 14.314, 0.0], [0.0, 0.0, 29.7]], "upper_face's_atoms_that_lack_neighbours": ["Al at 1.43 4.64 23.69; 8 neighbours; moved by +0.00 -0.22 -0.04; bonds -1.0%", "Ni at 0.00 2.77 23.29; 10 neighbours; moved by +0.00 -0.09 -0.15; bonds -1.8%; d centre -2.09 eV", "Al at 1.43 0.79 23.19; 10 neighbours; moved by +0.00 -0.07 +0.04; bonds +0.7%", "Ni at 0.00 13.17 22.73; 10 neighbours; moved by +0.00 +0.00 -0.14; bonds -1.7%; d centre -2.00 eV", "Al at 1.43 11.17 22.66; 10 neighbours; moved by +0.00 +0.01 +0.08; bonds +0.7%", "Ni at 0.00 9.23 22.19; 10 neighbours; moved by +0.00 +0.07 -0.11; bonds -1.8%; d centre -2.01 eV", "Al at 1.43 7.25 22.15; 11 neighbours; moved by +0.00 +0.10 +0.14; bonds +1.3%", "Ni at 0.00 5.26 21.80; 13 neighbours; moved by +0.00 +0.10 +0.08; bonds +0.8%; d centre -2.32 eV"]}}}, {"ending": "the second, in which the atom with fewest neighbours is Ni, with 8, and each period has 0.5 fewer Al atoms than the crystal and its terraces would have", "step_energy_meV_per_period": {"r²SCAN+rVV10": 983, "PBEsol": 922, "RPBE": 731, "LDA": 990}, "step_energy_meV_per_ang": {"r²SCAN+rVV10": 344.1, "PBEsol": 322.1, "RPBE": 250.8, "LDA": 348.9}, "agreement": "The methods agree on its sign, and their range is 29% of their mean.", "step_energy_at_the_Ni-rich_limit_meV_per_period": {"r²SCAN+rVV10": 639, "PBEsol": 583, "RPBE": 409, "LDA": 635}, "step_energy_at_the_Al-rich_limit_meV_per_period": {"r²SCAN+rVV10": 1327, "PBEsol": 1262, "RPBE": 1053, "LDA": 1345}, "changes_in_PBEsol's_energy_per_period_in_numerical_checks": {"a slab about 13 Å thick in place of 18": "-4 meV (0%)", "a k-mesh about 1.25 times as coarse each way": "+1 meV (0%)", "the two flat slabs of the nearest thicknesses in place of the line through all": "+0 meV (0%)"}, "trial_with_spin": "In r²SCAN+rVV10, on the relaxation's k-mesh and begun with 1 μB on each transition-metal atom, the thinner slab kept up to 0.15 μB on an atom, and changed in energy by +0 meV for each period of step, with its terrace and all that lies beneath.", "vicinal_face's_surface_energy_J_per_m2": {"r²SCAN+rVV10": 2.38, "PBEsol": 2.156, "RPBE": 1.701, "LDA": 2.264}, "vicinal_face's_work_function_eV": {"r²SCAN+rVV10": 4.78, "PBEsol": 4.73, "RPBE": 4.51, "LDA": 4.91}, "step_dipole_debye_per_period": {"r²SCAN+rVV10": 0.148, "PBEsol": 0.109, "RPBE": 0.132, "LDA": 0.078}, "change_in_PBEsol's_dipole_on_the_thinner_slab": "+0.002 debye (2%)", "in_PBEsol": {"missing_neighbours_per_period_beyond_the_terraces'": 2.0, "fall_in_the_step's_energy_by_relaxation_meV_per_period": 49, "slab": {"face": "(430)", "atoms": {"Ni": 32, "Al": 31}, "thickness_in_the_terrace's_layers": 9.1, "cell_ang": [[2.863, 0.0, 0.0], [0.0, 14.314, 0.0], [0.0, 0.0, 29.7]], "upper_face's_atoms_that_lack_neighbours": ["Ni at 0.00 4.74 23.55; 8 neighbours; moved by +0.00 -0.13 -0.17; bonds -2.4%; d centre -1.55 eV", "Al at 1.43 2.79 23.46; 10 neighbours; moved by +0.00 -0.08 +0.02; bonds +0.4%", "Ni at 0.00 0.83 23.00; 10 neighbours; moved by +0.00 -0.03 -0.15; bonds -1.4%; d centre -1.97 eV", "Al at 1.43 13.13 22.94; 10 neighbours; moved by +0.00 -0.04 +0.07; bonds +0.9%", "Ni at 0.00 11.17 22.48; 10 neighbours; moved by +0.00 +0.00 -0.10; bonds -1.3%; d centre -1.97 eV", "Al at 1.43 9.15 22.41; 10 neighbours; moved by +0.00 -0.01 +0.12; bonds +1.0%", "Ni at 0.00 7.16 22.01; 11 neighbours; moved by +0.00 +0.01 +0.00; bonds -0.4%; d centre -1.93 eV", "Al at 1.43 5.17 21.73; 13 neighbours; moved by +0.00 +0.02 +0.01; bonds -0.3%"]}}}], "terrace's_surface_energy_J_per_m2": {"r²SCAN+rVV10": 2.014, "PBEsol": 1.813, "RPBE": 1.44, "LDA": 1.889}, "terrace's_work_function_eV": {"r²SCAN+rVV10": 4.91, "PBEsol": 4.83, "RPBE": 4.63, "LDA": 4.99}, "crystal's_formation_energy_eV_per_formula_unit": {"r²SCAN+rVV10": -1.38, "PBEsol": -1.36, "RPBE": -1.29, "LDA": -1.42}, "bulk_lattices_ang": {"r²SCAN+rVV10": {"a": 2.857}, "PBEsol": {"a": 2.863}, "RPBE": {"a": 2.916}, "LDA": {"a": 2.837}}, "run_times": ["r²SCAN+rVV10 fit of a bulk lattice, in VASP, 3 runs (1 to 2 atoms): 113 to 470 s each on 16 vCPUs (AMD EPYC).", "PBEsol fit of a bulk lattice, in VASP, 3 runs (1 to 2 atoms): 15 to 123 s each on 16 vCPUs (AMD EPYC).", "RPBE fit of a bulk lattice, in VASP, 3 runs (1 to 2 atoms): 18 to 62 s each on 16 vCPUs (AMD EPYC, Intel Xeon).", "LDA fit of a bulk lattice, in VASP, 3 runs (1 to 2 atoms): 18 to 122 s each on 16 vCPUs (AMD EPYC).", "PBEsol relaxation of a slab, in VASP, 4 runs (45 to 63 atoms): 655 to 1,901 s each on 32 vCPUs (AMD EPYC).", "r²SCAN+rVV10 single point of a slab, in VASP, 5 runs (45 to 63 atoms): 251 to 3,700 s each on 32 vCPUs (AMD EPYC).", "PBEsol relaxation of a slab, in VASP, 10 runs (8 to 26 atoms): 165 to 1,260 s each on 16 vCPUs (AMD EPYC, Intel Xeon).", "r²SCAN+rVV10 single point of a slab, in VASP, 11 runs (8 to 26 atoms): 833 to 7,046 s each on 16 vCPUs (AMD EPYC, Intel Xeon).", "PBEsol single point of a slab, in VASP, 6 runs (45 to 63 atoms): 862 to 1,671 s each on 32 vCPUs (AMD EPYC, Intel Xeon).", "PBEsol single point of a slab, in VASP, 10 runs (8 to 26 atoms): 164 to 2,080 s each on 16 vCPUs (AMD EPYC).", "RPBE single point of a slab, in VASP, 2 runs (63 atoms): 1,732 to 2,056 s each on 32 vCPUs (AMD EPYC).", "RPBE single point of a slab, in VASP, 10 runs (8 to 26 atoms): 208 to 2,611 s each on 16 vCPUs (AMD EPYC).", "LDA single point of a slab, in VASP, 2 runs (63 atoms): 1,457 to 1,926 s each on 32 vCPUs (AMD EPYC).", "LDA single point of a slab, in VASP, 10 runs (8 to 26 atoms): 182 to 2,411 s each on 16 vCPUs (AMD EPYC, Intel Xeon)."]}